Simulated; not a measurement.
{"formula": "TlCu2TaS4", "space_group": "Ama2", "property": "lattice thermal conductivity", "of": {"temperature_K": 300}, "method": {"name": "harmonic phonons by finite displacements in r²SCAN", "program": "Our DFT code for the forces and phonopy 4.13 for the interpolation, with our own scripts for the force constants and sums", "known_error": "In our tests of r²SCAN, 11 of 136 crystals with a measured structure had an imaginary mode, and in 7 crystals whose lowest mode was at 20i to 73i cm⁻¹, VASP's lay within 9 cm⁻¹ of it."}, "notes": ["Wavevectors q are in the reciprocal axes of the conventional cell. After ≡ comes the shortest equivalent one.", "The vibrations are calculated without spin–orbit coupling, which can shift them with such heavy atoms.", "The remaining notes are on the crystal's structure and ground state.", "r²SCAN puts Cu's and Ag's filled d levels too high, so such a compound's gap is typically 0.6 to 1.1 eV too narrow, and can close.", "With spin–orbit coupling a gap in r²SCAN is usually too narrow, so it needn't be nearer the real one than the gap without."], "structure": {"cell": {"a": 7.418, "b": 18.394, "c": 5.521}, "sites": [["Tl", "4b", 0.25, 0.1815, 0], ["Cu", "4a", 0, 0, 0.2265], ["Cu", "4b", 0.25, 0.394, 0.2084], ["Ta", "4b", 0.25, 0.3885, 0.7079], ["S", "4b", 0.25, 0.2909, 0.4539], ["S", "4b", 0.25, 0.493, 0.4715], ["S", "8c", 0, 0.106, 0.4525]], "relaxed_in": "r²SCAN", "starting_structure": "a measured one from the Crystallography Open Database"}, "values": {"conductivity_W_per_m_K": null}, "ground_state": {"method": "r²SCAN", "program": "our DFT code", "energy_above_hull_meV_per_atom": 0, "magnetic_order": "none"}, "notes_on_the_results": {"notes": ["No conductivity was calculated, since the Boltzmann equation needs every phonon to be real.", "There are imaginary modes at 3 of the 6 wavevectors that were calculated. The lowest calculated mode is 25i cm⁻¹ at the zone-boundary point q = (0, 0, 1) ≡ (0, 1, 0). It has 42% of its kinetic energy on S, 29% on Tl, 18% on Ta and 11% on Cu, and moves the atoms mostly along a. S moves furthest. So the crystal would probably distort at 0 K, unless zero-point motion prevents it. Heat can make such a structure stable, which harmonic phonons can't show."]}, "run_times": {"this_property": ["Our DFT code, r²SCAN single point (16 atoms, 96 k-points): 38 s on 4 vCPUs (AMD EPYC).", "Our DFT code, r²SCAN single point, 122 runs: from 10 s (16 atoms, 96 k-points) to 56 s (32 atoms, 48 k-points) on 16 vCPUs, summing to 67 min.", "Our DFT code, r²SCAN DFPT permittivity and Born charges with their ground state (16 atoms, 48 k-points, further k-points of its own for the field's response): 61 s on 4 vCPUs (Intel Xeon 6975P-C).", "phonopy, phonon spectrum and thermal properties from given force constants (16 atoms): 8 s on 4 vCPUs (Intel Xeon).", "phonopy, phonon density of states from given force constants (16 atoms): 3 s on 4 vCPUs (Intel Xeon).", "Together these used 18 vCPU-hours."]}}